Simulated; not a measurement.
{"formula": "Ag2Au2Zn3", "space_group": "C2/m", "property": "optical response and colour of a metal", "method": {"name": "r²SCAN", "program": "dft", "known_error": "In our tests on 21 metals, its reflectance near 633 nm missed the measured one by 4 percentage points in the median, but by 19 to 28 in copper, TiN and AuAl₂, and in an earlier test by 38 in VN."}, "notes": ["The spectrum is that of independent particles, without local fields or spin–orbit coupling. The free electrons' damping isn't calculated, but taken as 0.1 eV. The transitions between bands are smeared by 0.1 eV, and their lifetimes, which would smooth peaks and dips, are left out.", "A reflectance is a flat surface's at normal incidence, and the colour is that of its mirror reflection in daylight. They and ε are means over polarisations. The film is free-standing and has that mean ε, and the sunlight is AM1.5G. The sphere is far smaller than the wavelength, and a value for a range is a mean over photon energy.", "r²SCAN puts the filled d bands of Ag and Au too high, so any transitions from them begin too low, in a true metal by some tenths of an eV.", "The lowest plasmon is taken as the first energy at which ε₁ rises through zero with an ε₂ under 2, or under 5 if that zero is sharp."], "structure": {"cell": {"a": 9.106, "b": 3.945, "c": 6.282, "beta": 97.69}, "sites": [["Ag", "4i", 0.1405, 0, 0.4244], ["Au", "4i", 0.4225, 0, 0.249], ["Zn", "2a", 0, 0, 0], ["Zn", "4i", 0.2819, 0, 0.8455]], "relaxed_in": "r²SCAN", "starting_structure": "a calculated one from the Alexandria database"}, "values": {"unscreened_plasma_energy_of_free_electrons_eV": 7.84, "least_unscreened_plasma_energy_over_polarisations_eV": 7.52, "polarisation_of_plasmon_and_onset": "none, as they are those of the mean ε", "lowest_plasmon_eV": null, "interband_onset_eV": null, "reflectance_percent": {"450 nm": 73, "550 nm": 75, "633 nm": 77, "650 nm": 78}, "permittivity_at_633_nm": {"ε1": -18, "ε2": 13}, "interband_ε2": {"0.5 eV": 123, "0.75 eV": 50, "1 eV": 29, "1.25 eV": 17, "1.5 eV": 11, "2 eV": 12, "3 eV": 5.6, "5 eV": 3.8}, "plasmonic_quality_−ε1/ε2_at_633_nm": 1.4, "colour_CIELAB": {"L*": 90, "a*": 0, "b*": 2, "C*": 2}, "sunlight_absorbed_by_an_opaque_piece_percent": 18, "daylight_through_a_10_nm_film_percent": 28, "width_of_hyperbolic_range_eV": 0.0, "absorption_of_a_small_sphere_in_water_um2_per_um3": {"400 to 700 nm": 16, "700 to 1350 nm": 1.8}, "mean_interband_ε2_from_800_to_2500_nm": 38}, "ground_state": {"method": "r²SCAN", "program": "dft", "energy_above_hull_meV_per_atom": 25, "magnetic_order": "none"}, "notes_on_the_results": {"notes": ["The free electrons' plasma energy is 7.84 eV (8.2 along b, 7.7 at 14° from a and 7.5 at 21° from c). The mean ε₁ first rises through zero at 7.99 eV, but with an ε₂ of 2.7 that is too damped to count as a plasmon. With such a loss a zero counts only if its width is under a fifth of its energy, and this one's width is more than that energy. The mean ε has no plasmon up to 23 eV.", "The mean ε₂ of the transitions between bands is already over 1 at 0.3 eV, the lowest energy that is looked at, so no onset is given.", "At 633 nm, depending on the polarisation, the reflectance runs from 76 to 79%, a contrast of 3 points.", "The absorption of a small sphere of it in water has no strong, clear peak between 0.5 and 5 eV, but rises to 121 μm² per μm³ by 5 eV. The sphere's plasmon needs ε₁ near −3.5 and a small ε₂.", "From 7.67 eV to 8 eV, the highest that is looked at, ε₁ is negative for one polarisation and positive for another. But to count as hyperbolic it has to be larger in size than ε₂ in both, and no such range is 0.05 eV wide. Within that stretch it comes nearest at 7.99 eV, where ε is −0.14 + 2.7i perpendicular to the bc plane and 0.12 + 2.7i along b."]}, "run_times": {"this_property": ["r²SCAN single point with independent-particle optics (7 atoms, 576 k-points, 93 bands, k·p interpolation between the k-points): 1.8 min on 4 vCPUs (AMD EPYC)."]}}